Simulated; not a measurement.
{"formula": "MnFe3B4", "space_group": "Pmm2", "property": "surface energy and work function", "of": {"face": "(0 1 0)", "terminations": ["MnFeB2, with Fe2B2 at 1.47 Å beneath it as cut", "Fe2B2, with MnFeB2 at 1.47 Å beneath it as cut"]}, "method": {"name": "r²SCAN on a slab", "program": "dft", "known_error": "In our r²SCAN tests on four faces of Fe and Ni, work functions were 0.25 to 1.0 eV too low, and Fe's mean surface energy matched measurement; other magnets' are untested."}, "notes": ["The slab was started in the crystal's magnetic order, and no other was tried at the face.", "The surface stress is rough: in our test on one face of a metal, it went from 0.8 to 1.9 N/m with the mesh and the thickness.", "The moments are sizes, for each element's outermost atoms, however deep those lie. Each is within a sphere whose radius is about 0.4 of its atom's shortest bond, so a change in that bond at the face changes the value by that alone.", "The cut breaks 40.3 Fe–B (2.16 to 2.19 Å), 22.4 Fe–Fe (2.60 to 2.94 Å), 13.4 Mn–B (2.16 to 2.19 Å), 9.0 Mn–Fe (2.61 Å) and 4.5 Mn–Mn (2.94 Å) bonds per nm², for the two new faces together.", "The slab's two sides differ, so its energy and stress are their means, and any pair of numbers is in the order of the terminations.", "The slab is bare and stoichiometric. A learned potential (PET-OMat) chose its cut and starting positions, from which r²SCAN relaxed it, with its middle held. A reconstruction may have been missed, and no other thickness was tried.", "The remaining notes are on the crystal's structure and ground state.", "r²SCAN puts the magnetic metals Cr, Fe and Co too low in energy beside many of their compounds, so one that has been made can seem unstable, most of all where that element is among its competing phases.", "r²SCAN can give a metal moments that are too large, or that the real one lacks, and can choose the wrong order."], "structure": {"cell": {"a": 2.926, "b": 2.935, "c": 7.627}, "sites": [["Mn", "1a", 0, 0, 0], ["Fe", "1b", 0, 0.5, 0.4998], ["Fe", "1c", 0.5, 0, 0.2937], ["Fe", "1d", 0.5, 0.5, 0.7914], ["B", "1a", 0, 0, 0.7121], ["B", "1b", 0, 0.5, 0.2133], ["B", "1c", 0.5, 0, 0.5802], ["B", "1d", 0.5, 0.5, 0.0807]], "relaxed_in": "r²SCAN", "starting_structure": "a guess, made by putting other elements into another crystal's structure, and relaxing or resizing it with learned potentials", "slab": {"atoms": 32, "thickness_A": 11.7, "surface_cell": {"a": 2.93, "b": 7.63, "gamma": 90.0}}}, "values": {"mean_surface_energy_J_per_m2": 3.2, "work_function_eV": [4.45, 4.52], "mean_tensile_surface_stress_averaged_over_directions_N_per_m": 1.4, "outer_atoms_move_out_from_slab_middle_A": [{"Mn": 0.05, "Fe": -0.15, "B": -0.03}, {"Fe": -0.1, "B": -0.02}], "moment_within_spheres_of_topmost_atoms_μB": [{"Mn": 3.31, "Fe": 2.29}, {"Mn": 2.18, "Fe": 2.47}], "their_moment_within_spheres_in_the_crystal_μB": [{"Mn": 2.41, "Fe": 2.07}, {"Mn": 2.41, "Fe": 2.02}]}, "ground_state": {"method": "r²SCAN", "program": "dft", "energy_above_hull_meV_per_atom": 2, "magnetic_order": "ferromagnetic"}, "run_times": {"this_property": ["The learned potential PET-OMat, first guess at the structure, which DFT may not use (8 atoms): 14 s on 4 vCPUs (AMD EPYC).", "The learned potential PET-OMat, screening and relaxations of candidate slabs, 3 runs (at most 96 atoms): from 27 s (1 face) to 2.5 min (13 faces) on 16 vCPUs (Intel Xeon), summing to 3.5 min.", "r²SCAN relaxation in a fixed cell, 3 runs (spin-polarised, cell with vacuum): from 98 s (16 atoms, 169 k-points, 12 steps) to 3.7 min (48 atoms, 45 k-points, 5 steps) on 16 vCPUs (Intel Xeon), summing to 7.6 min.", "r²SCAN single point, 6 runs (spin-polarised): from 17 s (8 atoms, 3,496 k-points) to 3.7 min (48 atoms, 98 k-points, cell with vacuum) on 16 vCPUs, summing to 8.5 min.", "Together these used 5.2 vCPU-hours.", "These runs were for 3 cuts of its faces together."]}}